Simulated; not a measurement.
{"subject": "A step of wet etching: the Ge–O bond of GeF₃–OSi(OH)₃, attacked in water by HF, with 3 further water molecules", "context": "The cluster is a free molecule that stands for one site of a silicate of Ge, with no lattice to hold it. The etchant is met in dilute HF. Clusters and etchants are crossed systematically, so this needn't be a workable etch, and one step's rate isn't a film's etch rate.", "cluster_smiles": "O[Si](O)(O)[O:2][Ge:1]([F])([F])[F]", "etchant_smiles": "[FH:3]", "numbered_atoms": "1 is the centre, 2 leaves it, and 3 or an atom like it attacks. Protons on N, O, S and halogens are free to move, so the names are of the starting forms.", "total_charge": 0, "method": {"search": "A learned potential (OrbMol-v2), with a correction for the solvent that we fitted to DFT, searched at random for the complexes, intermediates and saddles, with protons passing directly or by way of the other molecules. It kept only paths on which the named etchant breaks the named bond, though a water may bind the centre too, and which leave the cluster's other bonds whole. So an attack by another of the molecules, on another bond or on a capping group may be faster. Most of that search ran on a quicker network that we taught to copy the potential, which then refined the lowest. All structures are closed shells, so no path by way of radicals, or of the solid's own electrons and holes, was searched.", "structures_and_vibrations": "B3LYP-D4 in PySCF, in a C-PCM continuum of water with SMD's radii (but at least 2 Å for metals), then converged the lowest candidates, followed each saddle downhill to both its ends by relaxations in short steps, and gave the vibrations, by differences of its forces. Its basis is def2-SVP on H to F, and def2-TZVP on heavier atoms without the main groups' f functions, with diffuse functions on N, chalcogens and halogens. Every structure, vibration and energy here is from DFT or beyond. ", "energies": "Final energies are single points by PySCF, in the def2-TZVPD basis with density fitting, in SMD's continuum of water at 25 °C, with SMD18's radii for Br and I and at least 2 Å for each metal. Elements past Kr have def2's scalar-relativistic core potentials, and there is no other relativity, no spin–orbit coupling and no counterpoise correction. The second continuum is C-PCM, with 1.2 times the van der Waals radii (1.32 Å for H, and at least 2.4 Å for metals) and no surface tensions. The values in a vacuum are on the same structures. There most ions with two or more negative charges don't bind their last electrons, which only the basis holds in. CCSD(T) is a composite estimate of its basis limit in a vacuum, with ωB97M-V's solvation energy added: Hartree–Fock in quadruple zeta, MP2's correlation extrapolated from triple and quadruple zeta (both by PySCF), and Psi4's DLPNO-CCSD(T) less its local MP2 in triple zeta, with its normal cut-offs, but for a tight one on pairs and looser ones on triples. The bases are jun-cc-pV(n+d)Z for H, B to F and Al to Cl, cc-pwCVnZ for the d block, and aug-cc-pwCVnZ less its highest diffuse shell for the heavier p block, with core potentials from Cu on. The d block's outer cores and the heavier p block's d shells are correlated, and other cores are frozen. On 14 small reactions of ours, the local approximation was 0.014 eV (0.6% of their mean size) from canonical CCSD(T) on average, and at most 0.04 eV (3%), and bound every complex a little too weakly.", "charges_and_bond_orders": "Charges, Wiberg's bond orders (both in intrinsic atomic orbitals) and frontier levels are ωB97M-V's in SMD. Atoms are numbered by their lines in that point's own structure, and angles are in degrees.", "free_energies": "A free energy adds to each method's energy the zero-point and thermal terms of a rigid rotor and harmonic oscillator, with Grimme's free-rotor entropy for soft modes, at 1 mol/L. Each state is the lowest arrangement that was found for it, with no symmetry number or entropy of conformers, so values are for one bond. Changes of conformer and of hydrogen bonds, the moves of protons away from an intermediate's centre or within the reactants' and products' complexes, and a metal's uptake of water are all taken to be fast.", "barriers_and_rates": "The barrier is the largest rise in free energy along the path, from the separate reactants, their complex, or any intermediate that is reached before that rise's top. B3LYP-D4, with estimated thermal terms, judges which minima off the path are so reached. But where such a minimum seemed deep enough to raise the barrier, and its way in lay within about 30 kJ/mol of that top, ωB97M-V at 25 °C settles it for all methods. Every method's barrier is along the path that is lowest by ωB97M-V, which needn't be its own lowest. Rates are Eyring's, with no tunnelling or recrossing. The continuum is that of pure water at 25 °C at every temperature, which is a rough stand-in for a hot or concentrated bath, and its own entropy is counted in the energy. Bringing molecules together costs a gas's entropy here, so a barrier from the separate reactants probably grows too fast with temperature, by roughly 15 kJ/mol in 100 K, and these rates give no reliable activation energy."}, "known_errors": "These calculations missed their check against measurements, in every method. On 31 measured rates of molecules in water, ωB97M-V's barriers are 13 kJ/mol (17%) off on average, which is over a hundredfold in rate. It orders 49 of 53 clearly different pairs of molecules' rates rightly, but its differences are about as far off as the measured ones are large. Against 19 etch rates of Si, Ge and their compounds, each taken as one site's barrier, it's 27 kJ/mol (30%) off, and orders only 16 of 21 clear pairs rightly, so it doesn't predict selectivities. Its 22 activation energies are 30 kJ/mol (51%) too low on average. No molecule tested an oxidation, fluoride's attack on Si, or any bond of Si or Ge but Si–O, and nothing tested HfO₂, ZrO₂, a low-k film or any III–V compound but AlN. In our own tests, three new searches in place of the one, with an earlier and less thorough way of following them up, moved 102 barriers by 4 kJ/mol (6%) on average, 13 of them by over 10, and by at most 26. Converging and vibrating the structures again in a triple-zeta basis on every atom moved 21 smaller cases' barriers by 1.2 kJ/mol (1.4%) on average, and by at most 4. The forces leave out the grid's response. Adding it, on a finer grid, moved 34 structures' free energies by 0.3 kJ/mol on average (0.4% of a typical barrier), and by at most 3.", "separate_reactants": {"about": "The zero of every level is the cluster alone at 1 mol/L, and the etchant together with its waters at 1 mol/L, each in the continuum.", "cluster": {"centre": "Ge6", "centre's_charge": 2.02, "centre's_neighbours": [{"atoms": "Ge6–O5", "group": "O(Si), which leaves", "length_ang": 1.718, "bond_order": 0.82, "charge": -0.96, "hydrogen_bonds_accepted": 0}, {"atoms": "Ge6–F7", "group": "F", "length_ang": 1.729, "bond_order": 0.68, "charge": -0.54, "hydrogen_bonds_accepted": 0, "angle_from_the_leaving_atom": 113}, {"atoms": "Ge6–F8", "group": "F", "length_ang": 1.729, "bond_order": 0.68, "charge": -0.54, "hydrogen_bonds_accepted": 0, "angle_from_the_leaving_atom": 113}, {"atoms": "Ge6–F9", "group": "F", "length_ang": 1.726, "bond_order": 0.69, "charge": -0.54, "hydrogen_bonds_accepted": 0, "angle_from_the_leaving_atom": 110}], "highest_filled_eV": -11.735, "lowest_empty_eV": 0.111}, "etchant_with_its_waters": {"molecules": "HF + 3 H₂O", "highest_filled_eV": -11.694}}, "mechanism": "associative: the centre takes a new group, and the bond breaks afterwards", "lowest_path_found": [{"point": "the reactants' complex", "molecules": "GeSiH₃O₄F₃ + HF + 3 H₂O", "free_energy_at_25_C_kJ_per_mol": {"ωB97M-V": 19.1, "PBE0-D3(BJ)": 14.6, "r²SCAN-D4": 12.7, "LC-ωPBE-D3(BJ)": 20.9, "ωB97M-V in C-PCM": 27.5}, "energy_without_thermal_terms_by_ωB97M-V_kJ_per_mol": -41.4, "centre": "Ge6", "centre's_charge": 2.02, "centre's_neighbours": [{"atoms": "Ge6–O5", "group": "O(Si), which leaves", "length_ang": 1.712, "bond_order": 0.84, "charge": -0.96, "hydrogen_bonds_accepted": 0}, {"atoms": "Ge6–F7", "group": "F", "length_ang": 1.73, "bond_order": 0.68, "charge": -0.53, "hydrogen_bonds_accepted": 0, "angle_from_the_leaving_atom": 112}, {"atoms": "Ge6–F8", "group": "F", "length_ang": 1.726, "bond_order": 0.69, "charge": -0.53, "hydrogen_bonds_accepted": 0, "angle_from_the_leaving_atom": 111}, {"atoms": "Ge6–F9", "group": "F", "length_ang": 1.733, "bond_order": 0.67, "charge": -0.53, "hydrogen_bonds_accepted": 0, "angle_from_the_leaving_atom": 114}]}, {"point": "held point 1", "what": "No lower saddle was found for this part, in which Ge6–O11 forms. In its place this is the structure relaxed with Ge6–O11 held apart, from which DFT falls to the bonded side when it's let go.", "force_left_on_that_bond_eV_per_ang": 0.01, "free_energy_at_25_C_kJ_per_mol": {"ωB97M-V": 20.4, "PBE0-D3(BJ)": 17.1, "r²SCAN-D4": 14.6, "LC-ωPBE-D3(BJ)": 20.7, "ωB97M-V in C-PCM": 25.8}, "energy_without_thermal_terms_by_ωB97M-V_kJ_per_mol": -36.1, "centre": "Ge6", "centre's_charge": 2.01, "centre's_neighbours": [{"atoms": "Ge6–O5", "group": "O(Si), which leaves", "length_ang": 1.717, "bond_order": 0.83, "charge": -0.96, "hydrogen_bonds_accepted": 0}, {"atoms": "Ge6–F7", "group": "F", "length_ang": 1.731, "bond_order": 0.68, "charge": -0.54, "hydrogen_bonds_accepted": 0, "angle_from_the_leaving_atom": 112}, {"atoms": "Ge6–F8", "group": "F", "length_ang": 1.726, "bond_order": 0.69, "charge": -0.54, "hydrogen_bonds_accepted": 0, "angle_from_the_leaving_atom": 111}, {"atoms": "Ge6–F9", "group": "F", "length_ang": 1.729, "bond_order": 0.68, "charge": -0.54, "hydrogen_bonds_accepted": 0, "angle_from_the_leaving_atom": 114}, {"atoms": "Ge6–O11", "group": "OH₂", "length_ang": 3.46, "bond_order": 0, "charge": -0.7, "hydrogen_bonds_accepted": 1, "angle_from_the_leaving_atom": 75}]}, {"point": "intermediate 1", "what": "an adduct", "molecules": "GeSiH₅O₅F₃ + HF + 2 H₂O", "free_energy_at_25_C_kJ_per_mol": {"ωB97M-V": -10.8, "PBE0-D3(BJ)": -9.2, "r²SCAN-D4": -17.3, "LC-ωPBE-D3(BJ)": -6.4, "ωB97M-V in C-PCM": -4.7}, "energy_without_thermal_terms_by_ωB97M-V_kJ_per_mol": -85.7, "centre": "Ge6", "centre's_charge": 1.92, "centre's_neighbours": [{"atoms": "Ge6–O5", "group": "O(Si), which leaves", "length_ang": 1.757, "bond_order": 0.72, "charge": -0.98, "hydrogen_bonds_accepted": 0}, {"atoms": "Ge6–F7", "group": "F", "length_ang": 1.793, "bond_order": 0.58, "charge": -0.6, "hydrogen_bonds_accepted": 0, "angle_from_the_leaving_atom": 97}, {"atoms": "Ge6–F8", "group": "F", "length_ang": 1.761, "bond_order": 0.62, "charge": -0.57, "hydrogen_bonds_accepted": 0, "angle_from_the_leaving_atom": 115}, {"atoms": "Ge6–F9", "group": "F", "length_ang": 1.765, "bond_order": 0.62, "charge": -0.57, "hydrogen_bonds_accepted": 0, "angle_from_the_leaving_atom": 120}, {"atoms": "Ge6–O12", "group": "OH₂", "length_ang": 1.974, "bond_order": 0.44, "charge": -0.68, "hydrogen_bonds_accepted": 0, "angle_from_the_leaving_atom": 94}]}, {"point": "saddle 1", "what": "Between the two ends of its descents, Ge6–F10 forms and H17 moves from F10 to O11.", "unstable_mode_per_cm": "62i", "that_mode_mostly_changes": ["Ge6–F10"], "free_energy_at_25_C_kJ_per_mol": {"ωB97M-V": -5.2, "PBE0-D3(BJ)": -1.0, "r²SCAN-D4": -13.5, "LC-ωPBE-D3(BJ)": -0.5, "ωB97M-V in C-PCM": -3.3}, "energy_without_thermal_terms_by_ωB97M-V_kJ_per_mol": -75.8, "centre": "Ge6", "centre's_charge": 1.9, "centre's_neighbours": [{"atoms": "Ge6–O5", "group": "O(Si), which leaves", "length_ang": 1.762, "bond_order": 0.71, "charge": -0.98, "hydrogen_bonds_accepted": 0}, {"atoms": "Ge6–F7", "group": "F", "length_ang": 1.756, "bond_order": 0.62, "charge": -0.58, "hydrogen_bonds_accepted": 0, "angle_from_the_leaving_atom": 108}, {"atoms": "Ge6–F8", "group": "F", "length_ang": 1.791, "bond_order": 0.58, "charge": -0.6, "hydrogen_bonds_accepted": 0, "angle_from_the_leaving_atom": 94}, {"atoms": "Ge6–F9", "group": "F", "length_ang": 1.771, "bond_order": 0.61, "charge": -0.57, "hydrogen_bonds_accepted": 0, "angle_from_the_leaving_atom": 145}, {"atoms": "Ge6–F10", "group": "FH", "length_ang": 3.007, "bond_order": 0.04, "charge": -0.55, "hydrogen_bonds_accepted": 1, "angle_from_the_leaving_atom": 77}, {"atoms": "Ge6–O12", "group": "OH₂", "length_ang": 1.971, "bond_order": 0.44, "charge": -0.67, "hydrogen_bonds_accepted": 0, "angle_from_the_leaving_atom": 86}], "other_changing_bonds": [{"atoms": "F10–H17", "length_ang": 1.042, "bond_order": 0.52}, {"atoms": "O11–H17", "length_ang": 1.351, "bond_order": 0.3}]}, {"point": "intermediate 2", "what": "an adduct", "molecules": "GeSiH₅O₅F₄⁻ + H₃O⁺ + H₂O", "free_energy_at_25_C_kJ_per_mol": {"ωB97M-V": -47.0, "PBE0-D3(BJ)": -37.6, "r²SCAN-D4": -57.2, "LC-ωPBE-D3(BJ)": -39.4, "ωB97M-V in C-PCM": -39.2}, "energy_without_thermal_terms_by_ωB97M-V_kJ_per_mol": -124.7, "centre": "Ge6", "centre's_charge": 1.86, "centre's_neighbours": [{"atoms": "Ge6–O5", "group": "O(Si), which leaves", "length_ang": 1.832, "bond_order": 0.6, "charge": -1.0, "hydrogen_bonds_accepted": 0}, {"atoms": "Ge6–F7", "group": "F", "length_ang": 1.808, "bond_order": 0.55, "charge": -0.62, "hydrogen_bonds_accepted": 0, "angle_from_the_leaving_atom": 176}, {"atoms": "Ge6–F8", "group": "F", "length_ang": 1.821, "bond_order": 0.52, "charge": -0.59, "hydrogen_bonds_accepted": 1, "angle_from_the_leaving_atom": 92}, {"atoms": "Ge6–F9", "group": "F", "length_ang": 1.808, "bond_order": 0.54, "charge": -0.62, "hydrogen_bonds_accepted": 0, "angle_from_the_leaving_atom": 92}, {"atoms": "Ge6–F10", "group": "F", "length_ang": 1.857, "bond_order": 0.47, "charge": -0.58, "hydrogen_bonds_accepted": 1, "angle_from_the_leaving_atom": 90}, {"atoms": "Ge6–O12", "group": "OH₂", "length_ang": 2.037, "bond_order": 0.38, "charge": -0.67, "hydrogen_bonds_accepted": 0, "angle_from_the_leaving_atom": 91}]}, {"point": "saddle 2", "what": "Between the two ends of its descents, H19 moves from O13 to O5.", "unstable_mode_per_cm": "280i", "that_mode_mostly_changes": ["O13–H19", "O5–H19"], "free_energy_at_25_C_kJ_per_mol": {"ωB97M-V": -54.3, "PBE0-D3(BJ)": -43.8, "r²SCAN-D4": -65.7, "LC-ωPBE-D3(BJ)": -48.0, "ωB97M-V in C-PCM": -44.8}, "energy_without_thermal_terms_by_ωB97M-V_kJ_per_mol": -122.1, "note": "By ωB97M-V, with the thermal terms, it lies under a neighbouring minimum, and so is no barrier from that side.", "centre": "Ge6", "centre's_charge": 1.87, "centre's_neighbours": [{"atoms": "Ge6–O5", "group": "OH(Si), which leaves", "length_ang": 1.945, "bond_order": 0.45, "charge": -0.88, "hydrogen_bonds_accepted": 0}, {"atoms": "Ge6–F7", "group": "F", "length_ang": 1.794, "bond_order": 0.55, "charge": -0.61, "hydrogen_bonds_accepted": 0, "angle_from_the_leaving_atom": 89}, {"atoms": "Ge6–F8", "group": "F", "length_ang": 1.797, "bond_order": 0.56, "charge": -0.61, "hydrogen_bonds_accepted": 0, "angle_from_the_leaving_atom": 178}, {"atoms": "Ge6–F9", "group": "F", "length_ang": 1.817, "bond_order": 0.53, "charge": -0.59, "hydrogen_bonds_accepted": 1, "angle_from_the_leaving_atom": 89}, {"atoms": "Ge6–F10", "group": "F", "length_ang": 1.816, "bond_order": 0.52, "charge": -0.61, "hydrogen_bonds_accepted": 0, "angle_from_the_leaving_atom": 87}, {"atoms": "Ge6–O12", "group": "OH₂", "length_ang": 1.982, "bond_order": 0.42, "charge": -0.67, "hydrogen_bonds_accepted": 0, "angle_from_the_leaving_atom": 89}], "other_changing_bonds": [{"atoms": "O5–H19", "length_ang": 1.154, "bond_order": 0.46}, {"atoms": "O13–H19", "length_ang": 1.266, "bond_order": 0.36}]}, {"point": "intermediate 3", "what": "an adduct", "molecules": "GeSiH₆O₅F₄ + 2 H₂O", "free_energy_at_25_C_kJ_per_mol": {"ωB97M-V": -55.9, "PBE0-D3(BJ)": -44.5, "r²SCAN-D4": -65.8, "LC-ωPBE-D3(BJ)": -48.9, "ωB97M-V in C-PCM": -48.4}, "energy_without_thermal_terms_by_ωB97M-V_kJ_per_mol": -124.3, "centre": "Ge6", "centre's_charge": 1.87, "centre's_neighbours": [{"atoms": "Ge6–O5", "group": "OH(Si), which leaves", "length_ang": 1.969, "bond_order": 0.43, "charge": -0.86, "hydrogen_bonds_accepted": 0}, {"atoms": "Ge6–F7", "group": "F", "length_ang": 1.792, "bond_order": 0.56, "charge": -0.61, "hydrogen_bonds_accepted": 0, "angle_from_the_leaving_atom": 88}, {"atoms": "Ge6–F8", "group": "F", "length_ang": 1.793, "bond_order": 0.57, "charge": -0.61, "hydrogen_bonds_accepted": 0, "angle_from_the_leaving_atom": 178}, {"atoms": "Ge6–F9", "group": "F", "length_ang": 1.816, "bond_order": 0.53, "charge": -0.59, "hydrogen_bonds_accepted": 1, "angle_from_the_leaving_atom": 88}, {"atoms": "Ge6–F10", "group": "F", "length_ang": 1.813, "bond_order": 0.53, "charge": -0.6, "hydrogen_bonds_accepted": 0, "angle_from_the_leaving_atom": 86}, {"atoms": "Ge6–O12", "group": "OH₂", "length_ang": 1.973, "bond_order": 0.43, "charge": -0.67, "hydrogen_bonds_accepted": 0, "angle_from_the_leaving_atom": 89}]}, {"point": "saddle 3", "what": "Between the two ends of its descents, Ge6–O5 breaks and H22 moves from O12 to O13.", "unstable_mode_per_cm": "49i", "that_mode_mostly_changes": ["O5–Ge6"], "free_energy_at_25_C_kJ_per_mol": {"ωB97M-V": -13.7, "PBE0-D3(BJ)": -5.7, "r²SCAN-D4": -21.7, "LC-ωPBE-D3(BJ)": -6.9, "ωB97M-V in C-PCM": 1.5}, "energy_without_thermal_terms_by_ωB97M-V_kJ_per_mol": -85.6, "centre": "Ge6", "centre's_charge": 1.91, "centre's_neighbours": [{"atoms": "Ge6–O5", "group": "OH(Si), which leaves", "length_ang": 3.148, "bond_order": 0.03, "charge": -0.92, "hydrogen_bonds_accepted": 0}, {"atoms": "Ge6–F7", "group": "F", "length_ang": 1.781, "bond_order": 0.59, "charge": -0.57, "hydrogen_bonds_accepted": 1, "angle_from_the_leaving_atom": 69}, {"atoms": "Ge6–F8", "group": "F", "length_ang": 1.762, "bond_order": 0.62, "charge": -0.58, "hydrogen_bonds_accepted": 0, "angle_from_the_leaving_atom": 169}, {"atoms": "Ge6–F9", "group": "F", "length_ang": 1.799, "bond_order": 0.56, "charge": -0.61, "hydrogen_bonds_accepted": 0, "angle_from_the_leaving_atom": 96}, {"atoms": "Ge6–F10", "group": "F", "length_ang": 1.83, "bond_order": 0.52, "charge": -0.59, "hydrogen_bonds_accepted": 1, "angle_from_the_leaving_atom": 77}, {"atoms": "Ge6–O12", "group": "OH", "length_ang": 1.807, "bond_order": 0.69, "charge": -0.79, "hydrogen_bonds_accepted": 1, "angle_from_the_leaving_atom": 71}], "other_changing_bonds": [{"atoms": "O12–H22", "length_ang": 1.472, "bond_order": 0.21}, {"atoms": "O13–H22", "length_ang": 1.045, "bond_order": 0.61}]}, {"point": "the products' complex", "molecules": "GeH₄O₂F₄ + SiH₄O₄ + H₂O", "free_energy_at_25_C_kJ_per_mol": {"ωB97M-V": -51.2, "PBE0-D3(BJ)": -41.1, "r²SCAN-D4": -58.2, "LC-ωPBE-D3(BJ)": -44.2, "ωB97M-V in C-PCM": -36.7}, "energy_without_thermal_terms_by_ωB97M-V_kJ_per_mol": -128.8, "centre": "Ge6", "centre's_charge": 1.88, "centre's_neighbours": [{"atoms": "Ge6–O5", "group": "OH(Si), which leaves", "length_ang": 3.925, "bond_order": 0, "charge": -0.87, "hydrogen_bonds_accepted": 1}, {"atoms": "Ge6–F7", "group": "F", "length_ang": 1.827, "bond_order": 0.51, "charge": -0.58, "hydrogen_bonds_accepted": 1}, {"atoms": "Ge6–F8", "group": "F", "length_ang": 1.791, "bond_order": 0.57, "charge": -0.61, "hydrogen_bonds_accepted": 0}, {"atoms": "Ge6–F9", "group": "F", "length_ang": 1.796, "bond_order": 0.56, "charge": -0.61, "hydrogen_bonds_accepted": 0}, {"atoms": "Ge6–F10", "group": "F", "length_ang": 1.794, "bond_order": 0.56, "charge": -0.61, "hydrogen_bonds_accepted": 0}, {"atoms": "Ge6–O12", "group": "OH₂", "length_ang": 1.986, "bond_order": 0.42, "charge": -0.67, "hydrogen_bonds_accepted": 0}, {"atoms": "Ge6–O13", "group": "OH₂", "length_ang": 1.969, "bond_order": 0.43, "charge": -0.67, "hydrogen_bonds_accepted": 0}], "imaginary_modes_counted_as_real_per_cm": ["50i"]}], "barrier": {"at_25_C_kJ_per_mol": {"ωB97M-V": 42.2, "PBE0-D3(BJ)": 38.7, "r²SCAN-D4": 44.1, "LC-ωPBE-D3(BJ)": 42.0, "ωB97M-V in C-PCM": 49.8}, "range_over_the_methods_kJ_per_mol": 11.1, "that_range_as_percent_of_ωB97M-V's_barrier": 26, "by_ωB97M-V_it_runs": "from intermediate 3 to saddle 3", "its_parts_by_ωB97M-V_kJ_per_mol": {"energy_in_a_vacuum": 45.6, "the_continuum": -7.0, "zero_point_energy": 3.1, "thermal_enthalpy": -1.9, "minus_T_times_entropy": 2.3}, "the_same_rise_by_the_structures'_B3LYP-D4_kJ_per_mol": 39.2}, "rates": [{"celsius": 25, "barrier_by_ωB97M-V_kJ_per_mol": 42.2, "log10_of_the_rate_per_second_with_1_mol_per_L_of_etchant": {"ωB97M-V": 5.4, "PBE0-D3(BJ)": 6.0, "r²SCAN-D4": 5.1, "LC-ωPBE-D3(BJ)": 5.4, "ωB97M-V in C-PCM": 4.1}}, {"celsius": 80, "barrier_by_ωB97M-V_kJ_per_mol": 42.9, "log10_of_the_rate_per_second_with_1_mol_per_L_of_etchant": {"ωB97M-V": 6.5, "PBE0-D3(BJ)": 7.0, "r²SCAN-D4": 6.2, "LC-ωPBE-D3(BJ)": 6.5, "ωB97M-V in C-PCM": 5.4}}], "another_path": {"mechanism": "associative: the centre takes a new group, and the bond breaks afterwards", "points": ["the reactants' complex", "held point 1", "intermediate 1", "saddle 1", "intermediate 2", "saddle 2", "intermediate 3", {"point": "saddle 4", "what": "Between the two ends of its descents, H21 moves from O12 to O11.", "unstable_mode_per_cm": "421i", "that_mode_mostly_changes": ["O12–H21", "O11–H21"], "free_energy_at_25_C_kJ_per_mol": {"ωB97M-V": -38.1, "PBE0-D3(BJ)": -30.3, "r²SCAN-D4": -51.2, "LC-ωPBE-D3(BJ)": -31.4, "ωB97M-V in C-PCM": -27.6}, "energy_without_thermal_terms_by_ωB97M-V_kJ_per_mol": -106.9, "note": "By ωB97M-V, with the thermal terms, it lies under a neighbouring minimum, and so is no barrier from that side.", "centre": "Ge6", "centre's_charge": 1.87, "centre's_neighbours": [{"atoms": "Ge6–O5", "group": "OH(Si), which leaves", "length_ang": 2.09, "bond_order": 0.33, "charge": -0.81, "hydrogen_bonds_accepted": 0}, {"atoms": "Ge6–F7", "group": "F", "length_ang": 1.82, "bond_order": 0.53, "charge": -0.58, "hydrogen_bonds_accepted": 1, "angle_from_the_leaving_atom": 85}, {"atoms": "Ge6–F8", "group": "F", "length_ang": 1.801, "bond_order": 0.55, "charge": -0.61, "hydrogen_bonds_accepted": 0, "angle_from_the_leaving_atom": 86}, {"atoms": "Ge6–F9", "group": "F", "length_ang": 1.79, "bond_order": 0.57, "charge": -0.61, "hydrogen_bonds_accepted": 0, "angle_from_the_leaving_atom": 178}, {"atoms": "Ge6–F10", "group": "F", "length_ang": 1.817, "bond_order": 0.52, "charge": -0.59, "hydrogen_bonds_accepted": 1, "angle_from_the_leaving_atom": 86}, {"atoms": "Ge6–O12", "group": "OH", "length_ang": 1.878, "bond_order": 0.55, "charge": -0.75, "hydrogen_bonds_accepted": 1, "angle_from_the_leaving_atom": 87}], "other_changing_bonds": [{"atoms": "O11–H21", "length_ang": 1.183, "bond_order": 0.44}, {"atoms": "O12–H21", "length_ang": 1.233, "bond_order": 0.39}]}, {"point": "intermediate 4", "what": "an adduct", "molecules": "GeSiH₅O₅F₄⁻ + H₃O⁺ + H₂O", "free_energy_at_25_C_kJ_per_mol": {"ωB97M-V": -31.2, "PBE0-D3(BJ)": -22.9, "r²SCAN-D4": -43.3, "LC-ωPBE-D3(BJ)": -24.2, "ωB97M-V in C-PCM": -22.2}, "energy_without_thermal_terms_by_ωB97M-V_kJ_per_mol": -100.6, "centre": "Ge6", "centre's_charge": 1.86, "centre's_neighbours": [{"atoms": "Ge6–O5", "group": "OH(Si), which leaves", "length_ang": 2.064, "bond_order": 0.34, "charge": -0.81, "hydrogen_bonds_accepted": 0}, {"atoms": "Ge6–F7", "group": "F", "length_ang": 1.828, "bond_order": 0.52, "charge": -0.58, "hydrogen_bonds_accepted": 1, "angle_from_the_leaving_atom": 86}, {"atoms": "Ge6–F8", "group": "F", "length_ang": 1.805, "bond_order": 0.55, "charge": -0.62, "hydrogen_bonds_accepted": 0, "angle_from_the_leaving_atom": 87}, {"atoms": "Ge6–F9", "group": "F", "length_ang": 1.794, "bond_order": 0.57, "charge": -0.61, "hydrogen_bonds_accepted": 0, "angle_from_the_leaving_atom": 179}, {"atoms": "Ge6–F10", "group": "F", "length_ang": 1.831, "bond_order": 0.5, "charge": -0.59, "hydrogen_bonds_accepted": 1, "angle_from_the_leaving_atom": 86}, {"atoms": "Ge6–O12", "group": "OH", "length_ang": 1.863, "bond_order": 0.58, "charge": -0.79, "hydrogen_bonds_accepted": 1, "angle_from_the_leaving_atom": 84}]}, {"point": "saddle 5", "what": "Between the two ends of its descents, Ge6–O5 breaks.", "unstable_mode_per_cm": "61i", "that_mode_mostly_changes": ["O5–Ge6"], "free_energy_at_25_C_kJ_per_mol": {"ωB97M-V": -5.7, "PBE0-D3(BJ)": 2.0, "r²SCAN-D4": -13.7, "LC-ωPBE-D3(BJ)": 2.6, "ωB97M-V in C-PCM": 5.6}, "energy_without_thermal_terms_by_ωB97M-V_kJ_per_mol": -85.1, "centre": "Ge6", "centre's_charge": 1.89, "centre's_neighbours": [{"atoms": "Ge6–O5", "group": "OH(Si), which leaves", "length_ang": 2.868, "bond_order": 0.07, "charge": -0.9, "hydrogen_bonds_accepted": 0}, {"atoms": "Ge6–F7", "group": "F", "length_ang": 1.769, "bond_order": 0.6, "charge": -0.59, "hydrogen_bonds_accepted": 0, "angle_from_the_leaving_atom": 172}, {"atoms": "Ge6–F8", "group": "F", "length_ang": 1.868, "bond_order": 0.47, "charge": -0.58, "hydrogen_bonds_accepted": 1, "angle_from_the_leaving_atom": 91}, {"atoms": "Ge6–F9", "group": "F", "length_ang": 1.775, "bond_order": 0.6, "charge": -0.58, "hydrogen_bonds_accepted": 0, "angle_from_the_leaving_atom": 70}, {"atoms": "Ge6–F10", "group": "F", "length_ang": 1.797, "bond_order": 0.56, "charge": -0.61, "hydrogen_bonds_accepted": 0, "angle_from_the_leaving_atom": 80}, {"atoms": "Ge6–O12", "group": "OH", "length_ang": 1.798, "bond_order": 0.72, "charge": -0.83, "hydrogen_bonds_accepted": 1, "angle_from_the_leaving_atom": 79}]}, "the products' complex"], "barrier_at_25_C_kJ_per_mol": {"ωB97M-V": 50.2, "PBE0-D3(BJ)": 46.5, "r²SCAN-D4": 52.2, "LC-ωPBE-D3(BJ)": 51.5, "ωB97M-V in C-PCM": 53.9}}, "a_third_path": {"mechanism": "associative: the centre takes a new group, and the bond breaks afterwards", "points": ["the reactants' complex", {"point": "held point 2", "what": "No lower saddle was found for this part, in which Ge6–F10 forms and H22 moves from F10 to O13. In its place this is the structure relaxed with Ge6–F10 held apart, from which DFT falls to the bonded side when it's let go.", "force_left_on_that_bond_eV_per_ang": 0.01, "free_energy_at_25_C_kJ_per_mol": {"ωB97M-V": 21.0, "PBE0-D3(BJ)": 19.1, "r²SCAN-D4": 15.5, "LC-ωPBE-D3(BJ)": 24.2, "ωB97M-V in C-PCM": 26.3}, "energy_without_thermal_terms_by_ωB97M-V_kJ_per_mol": -44.3, "centre": "Ge6", "centre's_charge": 2.01, "centre's_neighbours": [{"atoms": "Ge6–O5", "group": "O(Si), which leaves", "length_ang": 1.715, "bond_order": 0.83, "charge": -0.96, "hydrogen_bonds_accepted": 0}, {"atoms": "Ge6–F7", "group": "F", "length_ang": 1.729, "bond_order": 0.68, "charge": -0.54, "hydrogen_bonds_accepted": 0, "angle_from_the_leaving_atom": 115}, {"atoms": "Ge6–F8", "group": "F", "length_ang": 1.726, "bond_order": 0.69, "charge": -0.54, "hydrogen_bonds_accepted": 0, "angle_from_the_leaving_atom": 111}, {"atoms": "Ge6–F9", "group": "F", "length_ang": 1.732, "bond_order": 0.68, "charge": -0.54, "hydrogen_bonds_accepted": 0, "angle_from_the_leaving_atom": 112}, {"atoms": "Ge6–F10", "group": "FH", "length_ang": 3.37, "bond_order": 0, "charge": -0.56, "hydrogen_bonds_accepted": 1, "angle_from_the_leaving_atom": 79}]}, {"point": "intermediate 5", "what": "an adduct", "molecules": "GeSiH₃O₄F₄⁻ + H₃O⁺ + 2 H₂O", "free_energy_at_25_C_kJ_per_mol": {"ωB97M-V": -40.1, "PBE0-D3(BJ)": -37.9, "r²SCAN-D4": -48.8, "LC-ωPBE-D3(BJ)": -36.8, "ωB97M-V in C-PCM": -30.7}, "energy_without_thermal_terms_by_ωB97M-V_kJ_per_mol": -109.7, "centre": "Ge6", "centre's_charge": 1.93, "centre's_neighbours": [{"atoms": "Ge6–O5", "group": "O(Si), which leaves", "length_ang": 1.768, "bond_order": 0.71, "charge": -0.99, "hydrogen_bonds_accepted": 0}, {"atoms": "Ge6–F7", "group": "F", "length_ang": 1.81, "bond_order": 0.55, "charge": -0.61, "hydrogen_bonds_accepted": 0, "angle_from_the_leaving_atom": 94}, {"atoms": "Ge6–F8", "group": "F", "length_ang": 1.768, "bond_order": 0.61, "charge": -0.58, "hydrogen_bonds_accepted": 0, "angle_from_the_leaving_atom": 122}, {"atoms": "Ge6–F9", "group": "F", "length_ang": 1.764, "bond_order": 0.62, "charge": -0.57, "hydrogen_bonds_accepted": 0, "angle_from_the_leaving_atom": 118}, {"atoms": "Ge6–F10", "group": "F", "length_ang": 1.85, "bond_order": 0.49, "charge": -0.58, "hydrogen_bonds_accepted": 1, "angle_from_the_leaving_atom": 90}]}, {"point": "saddle 6", "what": "Between the two ends of its descents, Ge6–O13 forms.", "unstable_mode_per_cm": "92i", "that_mode_mostly_changes": ["Ge6–O13"], "free_energy_at_25_C_kJ_per_mol": {"ωB97M-V": -21.1, "PBE0-D3(BJ)": -13.5, "r²SCAN-D4": -29.2, "LC-ωPBE-D3(BJ)": -14.0, "ωB97M-V in C-PCM": -18.1}, "energy_without_thermal_terms_by_ωB97M-V_kJ_per_mol": -96.5, "centre": "Ge6", "centre's_charge": 1.9, "centre's_neighbours": [{"atoms": "Ge6–O5", "group": "O(Si), which leaves", "length_ang": 1.788, "bond_order": 0.68, "charge": -0.98, "hydrogen_bonds_accepted": 0}, {"atoms": "Ge6–F7", "group": "F", "length_ang": 1.766, "bond_order": 0.6, "charge": -0.59, "hydrogen_bonds_accepted": 0, "angle_from_the_leaving_atom": 107}, {"atoms": "Ge6–F8", "group": "F", "length_ang": 1.838, "bond_order": 0.51, "charge": -0.58, "hydrogen_bonds_accepted": 1, "angle_from_the_leaving_atom": 88}, {"atoms": "Ge6–F9", "group": "F", "length_ang": 1.778, "bond_order": 0.6, "charge": -0.58, "hydrogen_bonds_accepted": 0, "angle_from_the_leaving_atom": 148}, {"atoms": "Ge6–F10", "group": "F", "length_ang": 1.808, "bond_order": 0.55, "charge": -0.61, "hydrogen_bonds_accepted": 0, "angle_from_the_leaving_atom": 92}, {"atoms": "Ge6–O13", "group": "OH₂", "length_ang": 2.867, "bond_order": 0.07, "charge": -0.71, "hydrogen_bonds_accepted": 1, "angle_from_the_leaving_atom": 74}]}, "intermediate 2", "saddle 2", "intermediate 3", "saddle 3", "the products' complex"], "barrier_at_25_C_kJ_per_mol": {"ωB97M-V": 42.2, "PBE0-D3(BJ)": 38.7, "r²SCAN-D4": 44.1, "LC-ωPBE-D3(BJ)": 42.0, "ωB97M-V in C-PCM": 49.8}}, "net_reaction": {"about": "That bond's reaction with the neutral reagent, between separate molecules in the continuum with no explicit water, each at 1 mol/L but for water, which is pure. Against eight measured equilibria, ωB97M-V's net reactions are 28 kJ/mol (109%) too favourable for the four in which HF replaces a borate's OH, and 6 (47%) off on average for the rest. Against the NBS tables (Wagman et al., J. Phys. Chem. Ref. Data 11, Suppl. 2, 1982), ωB97M-V in SMD hydrates a lone HF 14 kJ/mol (43%) too weakly, and a water 4 kJ/mol (16%) too strongly, which by itself makes the side with HF too high.", "smiles": "F + O[Si](O)(O)[O][Ge]([F])([F])[F] >> O[Si](O)(O)O + [F][Ge]([F])([F])[F]", "free_energy_at_25_C_kJ_per_mol": {"ωB97M-V": -5.7, "PBE0-D3(BJ)": -4.8, "r²SCAN-D4": -9.0, "LC-ωPBE-D3(BJ)": -3.4, "CCSD(T)": -2.5, "ωB97M-V in C-PCM": 2.8}, "energy_without_thermal_terms_by_ωB97M-V_kJ_per_mol": 3.2}, "other_saddles_or_held_points": {"about": "These are the structures' own B3LYP-D4 energies, with no thermal terms, above the reactants' complex. None is on the paths above.", "list": [{"between": ["intermediate 4", "intermediate 2"], "is_a_saddle": true, "energy_kJ_per_mol": -32.8, "changing_bonds_ang": ["O–H 1.21", "O–H 1.67", "O–H 1.21"]}, {"between": ["intermediate 1", "an adduct"], "is_a_saddle": true, "energy_kJ_per_mol": -29.6, "changing_bonds_ang": ["O–H 1.26", "O–H 1.17"]}, {"between": ["an adduct", "an adduct"], "is_a_saddle": true, "energy_kJ_per_mol": -8.5, "changing_bonds_ang": ["Ge–F 2.13", "F–H 1.10", "O–H 1.25"]}, {"between": ["intermediate 1", "an adduct"], "is_a_saddle": true, "energy_kJ_per_mol": -6.2, "changing_bonds_ang": ["Ge–O 3.13", "F–H 1.05", "O–H 1.33"]}, {"between": ["intermediate 4", "an adduct"], "is_a_saddle": true, "energy_kJ_per_mol": -4.1, "changing_bonds_ang": ["O–H 1.30", "O–H 1.14"]}]}, "starts_in_the_search": 8699, "series": ["MF₃–OSi(OH)₃, in which what changes is the element M", "GeF₃–OSi(OH)₃ with each etchant"], "structures_ang": {"the separate cluster": ["O -0.431 0.231 -1.640", "Si -0.932 0.560 -0.124", "O -2.371 -0.083 0.269", "O -1.135 2.136 0.207", "O 0.266 -0.069 0.822", "Ge 1.712 -0.985 0.685", "F 2.953 -0.177 -0.208", "F 1.483 -2.523 -0.072", "F 2.355 -1.295 2.256", "H -0.976 0.481 -2.401", "H -2.523 -1.032 0.142", "H -0.402 2.755 0.065"], "the reactants' complex": ["O 2.108 -1.914 2.090", "Si 1.179 -0.870 1.260", "O 1.528 -0.781 -0.327", "O 1.407 0.551 1.997", "O -0.398 -1.377 1.404", "Ge -1.995 -0.997 0.918", "F -2.573 -2.052 -0.326", "F -3.099 -1.163 2.234", "F -2.187 0.615 0.312", "F -0.684 0.893 -2.944", "O 1.025 1.721 -1.468", "O -0.039 2.592 0.908", "O -0.084 -1.699 -2.198", "H 2.188 -2.832 1.789", "H 0.924 -1.216 -1.004", "H 0.914 1.342 1.663", "H -0.983 2.358 0.933", "H -0.424 -0.847 -2.546", "H 0.624 2.177 -0.689", "H 0.019 3.494 1.261", "H 1.387 0.887 -1.088", "H -0.867 -2.168 -1.868", "H 0.031 1.286 -2.311"], "held point 1": ["O -0.756 1.969 -1.090", "Si -0.014 0.709 -1.786", "O -0.442 0.784 -3.355", "O 1.599 0.675 -1.667", "O -0.572 -0.704 -1.097", "Ge -2.068 -1.487 -0.787", "F -2.793 -2.124 -2.224", "F -1.839 -2.843 0.257", "F -3.266 -0.475 -0.059", "F -1.020 1.921 1.551", "O -0.977 -0.345 2.291", "O 2.780 0.781 0.763", "O 1.222 -1.448 1.320", "H -0.863 1.988 -0.109", "H -0.013 0.196 -3.994", "H 2.046 0.727 -0.783", "H -0.997 0.930 1.897", "H 2.568 1.581 1.272", "H -0.974 -0.413 3.259", "H 1.836 -0.691 1.181", "H 3.749 0.725 0.766", "H -0.130 -0.783 1.970", "H 0.921 -1.674 0.425"], "intermediate 1": ["O -2.070 -1.224 -0.589", "Si -1.446 -0.905 0.877", "O -2.327 -1.836 1.884", "O -1.524 0.697 1.269", "O 0.140 -1.252 0.920", "Ge 1.697 -0.661 1.479", "F 1.684 -1.502 3.062", "F 3.076 -1.621 0.950", "F 1.803 0.903 2.291", "F 1.524 -0.878 -2.462", "O 0.066 2.073 -0.546", "O 2.024 0.390 -0.160", "O -0.623 0.264 -2.458", "H -1.661 -0.753 -1.350", "H -2.108 -1.846 2.828", "H -2.394 1.100 1.416", "H -0.557 1.828 0.176", "H 0.166 3.038 -0.524", "H 0.622 -0.425 -2.529", "H 1.986 -0.151 -0.990", "H 1.347 1.131 -0.296", "H -0.450 1.086 -1.932", "H -0.977 0.543 -3.319"], "saddle 1": ["O -1.820 1.463 0.086", "Si -0.365 1.882 -0.559", "O -0.264 3.507 -0.460", "O -0.196 1.449 -2.120", "O 0.681 1.114 0.411", "Ge 2.103 0.079 0.522", "F 3.100 0.655 1.847", "F 2.986 0.916 -0.792", "F 2.825 -1.462 0.031", "F 0.602 -1.094 -1.805", "O -1.053 -2.467 -0.756", "O 1.025 -1.029 1.745", "O -1.533 -0.915 1.399", "H -2.641 1.759 -0.335", "H 0.452 3.963 -0.929", "H 0.050 0.508 -2.253", "H -0.129 -1.695 -1.368", "H -1.363 -1.975 0.048", "H -1.834 -2.585 -1.321", "H 0.009 -0.971 1.652", "H 1.276 -1.970 1.781", "H -1.792 -0.037 1.027", "H -2.119 -1.094 2.150"], "intermediate 2": ["O -1.535 -2.041 -0.297", "Si -1.146 -0.930 0.859", "O 0.156 -1.402 1.755", "O -2.358 -0.722 1.929", "O -0.721 0.384 0.057", "Ge -0.119 0.954 -1.576", "F 0.463 1.401 -3.229", "F 0.711 2.400 -0.841", "F -1.658 1.851 -1.889", "F 1.404 -0.093 -1.398", "O 2.095 2.161 1.473", "O -0.926 -0.680 -2.484", "O 2.393 -0.282 0.978", "H -1.826 -2.941 -0.086", "H 0.087 -2.106 2.419", "H -3.253 -0.542 1.602", "H 1.622 -0.771 1.404", "H 1.540 2.381 0.691", "H 1.537 2.332 2.249", "H -1.670 -0.466 -3.073", "H -1.258 -1.351 -1.825", "H 2.309 0.725 1.276", "H 2.154 -0.261 0.005"], "saddle 2": ["O 2.176 2.057 -1.497", "Si 1.142 1.976 -0.243", "O 1.876 2.030 1.213", "O 0.149 3.259 -0.343", "O 0.258 0.573 -0.405", "Ge 0.999 -1.196 -0.724", "F -0.535 -1.649 -1.537", "F 1.695 -2.837 -0.955", "F 1.769 -0.569 -2.246", "F 2.419 -0.671 0.279", "O -2.439 -1.715 1.114", "O 0.183 -1.817 0.973", "O -2.136 0.684 -0.073", "H 2.250 1.242 -2.031", "H 2.390 1.241 1.454", "H -0.335 3.558 0.441", "H -2.393 -0.183 0.340", "H -2.882 -2.425 0.619", "H -0.887 0.625 -0.272", "H -0.824 -1.793 1.044", "H -2.818 -1.741 2.008", "H -2.603 0.734 -0.924", "H 0.545 -1.385 1.767"], "intermediate 3": ["O 2.316 2.369 -0.205", "Si 0.943 2.025 0.595", "O 1.156 1.797 2.192", "O -0.133 3.240 0.532", "O 0.290 0.665 -0.128", "Ge 1.268 -0.998 -0.527", "F 0.107 -1.298 -1.859", "F 2.153 -2.527 -0.832", "F 2.397 -0.026 -1.564", "F 2.242 -0.637 0.959", "O -2.475 -2.069 -0.090", "O 0.027 -1.966 0.664", "O -2.134 0.602 -0.527", "H 2.622 1.688 -0.837", "H 1.676 1.016 2.442", "H -0.308 3.680 -0.313", "H -2.349 0.849 -1.441", "H -3.109 -2.365 0.584", "H -0.781 0.642 -0.327", "H -0.944 -2.028 0.383", "H -2.621 -2.645 -0.859", "H -2.393 -0.348 -0.432", "H 0.050 -1.667 1.590"], "saddle 3": ["O -0.186 -2.999 -2.222", "Si 0.357 -2.145 -0.936", "O 1.921 -1.878 -1.348", "O 0.157 -3.051 0.410", "O -0.441 -0.749 -0.655", "Ge 0.703 0.424 2.033", "F 1.990 -0.367 1.089", "F 1.344 0.759 3.640", "F 1.224 2.001 1.341", "F 0.138 -1.250 2.508", "O -0.142 1.657 -1.954", "O -1.013 0.957 1.846", "O -1.726 2.404 -0.086", "H -1.095 -3.332 -2.204", "H 2.408 -1.317 -0.722", "H 0.133 -2.556 1.254", "H 0.741 2.063 -1.936", "H -0.463 1.758 -2.866", "H -0.273 0.042 -1.212", "H -1.609 3.342 0.151", "H -1.640 0.230 2.006", "H -1.436 1.818 0.729", "H -1.093 2.187 -0.865"], "the products' complex": ["O -1.939 1.125 -0.383", "Si -2.036 0.317 1.025", "O -3.586 0.233 1.520", "O -1.263 1.013 2.273", "O -1.404 -1.182 0.689", "Ge 1.558 -0.492 -1.792", "F 0.468 0.956 -1.556", "F 2.973 0.590 -1.986", "F 2.565 -1.978 -1.859", "F 1.154 -0.571 -3.538", "O 1.307 1.644 1.536", "O -0.001 -1.670 -1.443", "O 1.856 -0.489 0.154", "H -1.089 1.095 -0.875", "H -4.237 -0.206 0.951", "H -0.327 1.280 2.119", "H -1.244 -1.808 1.413", "H 1.963 1.796 2.237", "H 1.310 2.453 0.998", "H -0.556 -1.493 -0.613", "H -0.611 -1.729 -2.199", "H 1.634 0.358 0.669", "H 1.508 -1.243 0.660"], "saddle 4": ["O -1.693 -0.178 2.231", "Si -0.381 -0.999 1.757", "O -0.698 -2.268 0.812", "O 0.494 -1.617 2.978", "O 0.553 0.142 0.918", "Ge 0.107 1.962 -0.007", "F -0.944 2.264 1.447", "F 1.543 2.611 0.866", "F -0.309 3.530 -0.764", "F -1.284 1.088 -0.784", "O 1.246 -0.909 -2.158", "O 1.199 1.392 -1.424", "O -1.282 -1.455 -1.702", "H -1.667 0.795 2.113", "H -1.000 -2.094 -0.115", "H 0.668 -1.072 3.761", "H 1.465 -0.123 0.703", "H 0.300 -1.236 -2.059", "H 1.791 -1.444 -1.555", "H 2.100 1.749 -1.358", "H 1.245 0.212 -1.779", "H -1.911 -1.825 -2.341", "H -1.545 -0.525 -1.541"], "intermediate 4": ["O -1.706 -0.122 2.307", "Si -0.415 -0.966 1.826", "O -0.743 -2.199 0.835", "O 0.385 -1.535 3.119", "O 0.568 0.172 1.035", "Ge 0.166 1.972 0.109", "F -0.964 2.309 1.506", "F 1.522 2.659 1.081", "F -0.201 3.522 -0.716", "F -1.242 1.108 -0.682", "O 1.210 -0.834 -2.262", "O 1.346 1.354 -1.194", "O -1.253 -1.366 -1.689", "H -1.670 0.850 2.170", "H -1.010 -2.010 -0.099", "H 0.943 -2.323 3.035", "H 1.509 -0.057 0.931", "H 0.259 -1.158 -2.114", "H 1.806 -1.449 -1.799", "H 1.612 2.051 -1.814", "H 1.279 0.162 -1.777", "H -1.906 -1.704 -2.322", "H -1.495 -0.436 -1.485"], "saddle 5": ["O 1.839 -0.278 0.953", "Si 0.648 -1.418 1.142", "O 0.672 -2.033 2.651", "O 0.817 -2.709 0.174", "O -0.710 -0.628 0.706", "Ge -1.239 -0.350 -2.098", "F -1.804 -0.125 -3.759", "F -0.109 1.135 -2.198", "F -2.333 0.688 -1.161", "F -2.280 -1.770 -1.739", "O 1.092 1.982 -0.088", "O 0.209 -1.416 -2.127", "O -0.953 2.050 1.487", "H 2.755 -0.462 1.215", "H 0.704 -1.435 3.413", "H 0.625 -2.479 -0.766", "H -1.737 2.545 1.196", "H 1.514 1.139 0.292", "H 0.306 2.167 0.537", "H 1.006 -0.899 -2.328", "H 0.674 1.706 -0.960", "H -0.896 0.274 1.050", "H -0.799 2.316 2.408"], "held point 2": ["O -0.435 -2.003 -1.100", "Si -0.557 -0.502 -1.702", "O -0.665 -0.554 -3.325", "O -1.789 0.360 -1.091", "O 0.879 0.275 -1.393", "Ge 1.554 1.852 -1.415", "F 0.499 3.108 -0.866", "F 2.983 1.915 -0.449", "F 2.049 2.326 -3.005", "F 0.832 1.493 1.857", "O -0.588 -1.998 1.598", "O -1.709 0.509 1.600", "O 1.788 -0.693 1.506", "H -0.513 -2.120 -0.118", "H -1.439 -0.963 -3.740", "H -1.850 0.457 -0.104", "H -0.893 1.018 1.797", "H -0.893 -2.715 2.176", "H 1.005 -1.295 1.591", "H -2.419 0.915 2.121", "H -1.154 -1.212 1.785", "H 1.267 0.575 1.706", "H 2.048 -0.748 0.570"], "intermediate 5": ["O -1.323 1.580 -0.184", "Si -0.329 1.045 -1.391", "O -0.900 1.483 -2.856", "O 1.156 1.699 -1.340", "O -0.217 -0.557 -1.141", "Ge -1.311 -1.916 -0.860", "F -2.634 -1.239 -1.893", "F -2.420 -1.958 0.517", "F -1.187 -3.326 -1.912", "F -0.043 -2.702 0.235", "O -0.864 0.536 2.317", "O 2.798 0.470 0.496", "O 1.080 -0.983 1.835", "H -1.594 2.512 -0.178", "H -1.817 1.265 -3.081", "H 1.793 1.325 -0.686", "H -1.086 0.981 1.463", "H 3.296 1.069 1.078", "H -0.639 1.247 2.937", "H 1.771 -0.450 1.319", "H 3.473 -0.066 0.045", "H 0.283 -0.335 2.060", "H 0.714 -1.683 1.223"], "saddle 6": ["O 1.376 -2.931 0.130", "Si 0.918 -1.425 -0.300", "O 2.288 -0.628 -0.731", "O -0.191 -1.455 -1.515", "O 0.292 -0.513 0.873", "Ge -1.198 -0.424 1.858", "F -0.772 -0.940 3.492", "F -0.800 1.338 2.193", "F -2.910 0.044 1.966", "F -1.730 -2.056 1.292", "O 1.924 2.104 -1.002", "O -0.422 2.493 -0.152", "O -1.907 0.505 -0.760", "H 0.695 -3.598 0.304", "H 2.925 -1.046 -1.330", "H -0.016 -1.942 -2.334", "H 2.576 2.580 -0.462", "H -0.440 2.257 0.812", "H -1.026 1.775 -0.563", "H 2.150 1.148 -0.912", "H 0.557 2.333 -0.494", "H -1.469 -0.201 -1.285", "H -2.818 0.582 -1.082"]}, "run_times": ["search by a learned potential (OrbMol-v2) plus a model of solvation, 3 runs (11 to 23 atoms): 94 to 1,235 s each on 16 vCPUs (AMD EPYC, Intel Xeon).", "convergence of saddles, with the descents to their ends, by B3LYP-D4 in C-PCM water, in PySCF, 14 runs (23 atoms): 287 to 715 s each on 8 vCPUs (AMD EPYC, Intel Xeon).", "relaxation of the lowest candidates by B3LYP-D4 in C-PCM water, in PySCF, 10 runs (12 to 23 atoms): 37 to 715 s each on 8 vCPUs (AMD EPYC, Intel Xeon).", "vibrations by B3LYP-D4 in C-PCM water, in PySCF, 16 runs (12 to 23 atoms): 109 to 1,048 s each on 16 vCPUs (AMD EPYC, Intel Xeon).", "def2-TZVPD single points in PySCF, in four functionals in SMD water, and in ωB97M-V also in C-PCM and a vacuum, 18 runs (23 atoms): 353 to 836 s each on 8 vCPUs (AMD EPYC, Intel Xeon).", "relaxation of the lowest candidates by B3LYP-D4 in C-PCM water, in PySCF, 4 runs (2 to 11 atoms): 12 to 117 s each on 4 vCPUs (AMD EPYC, Intel Xeon).", "vibrations by B3LYP-D4 in C-PCM water, in PySCF, 4 runs (2 to 11 atoms): 7 to 113 s each on 4 vCPUs (AMD EPYC).", "search by a learned potential (OrbMol-v2) plus a model of solvation, 3 runs (2 to 9 atoms): 11 to 208 s each on 4 vCPUs (AMD EPYC).", "def2-TZVPD single points in PySCF, in four functionals in SMD water, and in ωB97M-V also in C-PCM and a vacuum, 5 runs (2 to 12 atoms): 11 to 450 s each on 4 vCPUs (AMD EPYC, Intel Xeon)."]}